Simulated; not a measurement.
{"formula": "MgAg9Al2", "space_group": "P4/mmm", "property": "electric field gradients and quadrupole couplings", "method": {"name": "r²SCAN", "program": "dft", "known_error": "In our tests on 74 crystals, 83 quadrupole couplings of various elements lay typically 10% from the measured ones, and within 25% four times in five, though small ones can be far off."}, "caution": "Some of these results are doubtful; see the notes after them.", "values": {"sites": null}, "structure": {"cell": {"a": 4.092, "c": 12.14}, "sites": [["Mg", "1a", 0, 0, 0], ["Ag", "1c", 0.5, 0.5, 0], ["Ag", "2e", 0, 0.5, 0.5], ["Ag", "2h", 0.5, 0.5, 0.3358], ["Ag", "4i", 0, 0.5, 0.1716], ["Al", "2g", 0, 0, 0.3356]], "relaxed_in": "r²SCAN", "starting_structure": "a calculated one from the Alexandria database"}, "ground_state": {"method": "r²SCAN", "program": "dft", "energy_above_hull_meV_per_atom": 33, "magnetic_order": "none"}, "notes_on_the_results": {"notes": ["The gradients are for atoms at rest. Vzz is the tensor's principal value of largest size, in 10²¹ V/m², and η its asymmetry. C_Q is the size of eQVzz/h, for ²⁷Al, which has spin 5/2 and Q = +146.6 mb (Stone, IAEA, INDC(NDS)-0833, 2021). A site's number counts its element's sites in the structure's order. None is given as a value, since a gradient at Al didn't settle.", "The gradient at Al didn't settle, since its Vzz of about −0.02 changes by 0.05 on a coarser mesh of k-points.", "Vzz at other sites: Mg +0.30, Ag1 −3.47, Ag2 −3.31, Ag3 −2.47, Ag4 −3.40.", "At another element's site that isn't called unsure, a coarser mesh of k-points may change the gradient by up to a quarter, or by 0.04 × 10²¹ V/m² where it is small."]}, "run_times": {"this_property": ["r²SCAN single point with electric field gradients (12 atoms, 968 k-points): 14 s on 16 vCPUs (Intel Xeon).", "r²SCAN single point with electric field gradients (12 atoms, 432 k-points): 21 s on 4 vCPUs (Intel Xeon).", "Together these used 5.1 vCPU-minutes."]}}